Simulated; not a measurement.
{"formula": "Eu3Os2O10", "space_group": "C2/m", "property": "orbital make-up of the electronic states", "method": {"name": "r²SCAN, with Löwdin's projections of the states", "program": "our DFT code", "known_error": "In our tests on 61 crystals, our DFT code and VASP agreed within 0.05 eV on a centre and 1 point on a share nine times in ten, but another choice of orbitals often changes a share by 10 to 60% of itself, and typically moves a centre by 0.1 eV, or by 0.3 for an early metal's d and 0.7 for a metal's p."}, "notes": ["Our DFT code projects the states on free atoms' orbitals, made orthogonal by Löwdin's method, and our own script averages over energy, so counts and shares are approximate.", "A shell's centre is the mean energy of the middle 80% of its filled states, over all its element's atoms, and its marks are the means around their 10% and 90% points. Its count includes its share of the bonds, so a formally empty shell has one too.", "What a shell has below the lowest energy that is counted, as in the 2s bands of N, O and F, is left out, so its count can be short.", "Energies are from the Fermi level, and states are counted down to −12 eV. A shell may have gaps between its marks, so its centre is a mean and needn't be a level. Weight in a distant band can pull a mark far out, and the centre too.", "Densities of states are of both spins, and are converged to about 5%, except beside narrow peaks and in dips. Those at the Fermi level are averaged over about 0.1 eV, so beside a steep edge they take in its tail.", "The rest of the states lies in shells that aren't named, such as most elements' outer s, or in no orbital, as between the atoms. Most metals' empty p shells aren't projected on, so their neighbours' counts and shares take in part of that weight.", "The d shell of Eu is wide enough to take in part of the neighbours' states, so its weight in the filled states and at the Fermi level can be too high.", "These states are calculated without spin–orbit coupling, which would split Eu 4f and Os 5d.", "The remaining notes are on the crystal's structure and ground state.", "r²SCAN can make the volume of a compound of divalent Eu 5% too small. It also binds trivalent Eu too weakly, by about 0.6 eV for each Eu atom beyond its usual error, in our test against measurement.", "r²SCAN can choose the wrong magnetic order in a metal."], "caution": "The crystal's structure or ground state is in some doubt; see the notes after the results.", "structure": {"cell": {"a": 7.718, "b": 7.769, "c": 6.892, "beta": 114.99}, "sites": [["Eu", "2a", 0, 0, 0], ["Eu", "4h", 0, 0.2572, 0.5], ["Os", "4i", 0.366, 0, 0.8236], ["O", "4i", 0.0946, 0, 0.7189], ["O", "4i", 0.3273, 0, 0.5261], ["O", "4i", 0.3512, 0, 0.1008], ["O", "8j", 0.1319, 0.2617, 0.2086]], "relaxed_in": "r²SCAN", "starting_structure": "a guess, made by putting other elements into another crystal's structure, and relaxing or resizing it with learned potentials"}, "values": {"filled_shells": {"Eu 5d": {"electrons_per_atom": 1.0, "centre_eV": -4.26, "lower_mark_eV": -7.1, "upper_mark_eV": -1.8}, "Eu 4f": {"electrons_per_atom": 6.4, "centre_eV": -1.0, "lower_mark_eV": -1.8, "upper_mark_eV": -0.5}, "Os 5d": {"electrons_per_atom": 5.1, "centre_eV": -5.95, "lower_mark_eV": -7.6, "upper_mark_eV": -1.2}, "O 2p": {"electrons_per_atom": 4.8, "centre_eV": -3.8, "lower_mark_eV": -6.9, "upper_mark_eV": -1.8}}, "states_at_the_fermi_level_per_eV_per_atom": 0.76, "mean_states_per_eV_per_atom_in_ranges_from_the_fermi_level": {"−1.5 to 0 eV": 0.89, "−0.3 to 0 eV": 0.34, "0 to 0.3 eV": 0.66, "0 to 1.5 eV": 0.37}, "shares_at_the_fermi_level_percent": {"Eu 4f": 78, "O 2p": 11, "Os 5d": 8, "Eu 5d": 2, "the rest": 1}, "states_at_the_fermi_level_per_eV_per_atom_of_its_element": {"Eu 5d": 0.065, "Eu 4f": 2.98, "Os 5d": 0.46, "O 2p": 0.12}}, "ground_state": {"method": "r²SCAN", "program": "our DFT code", "energy_above_hull_meV_per_atom": 12, "magnetic_order": "ferromagnetic", "kind_of_order_is_decided_in_this_method": false}, "notes_on_the_results": {"notes": ["Within 1.5 eV of the Fermi level the density of states, per eV and atom and averaged over about 0.1 eV, is highest (1.50) at −0.65 eV. It stays above half of that from −0.93 to −0.43 eV. Within 1.5 eV of the Fermi level it is lowest (0.009) at +1.25 eV.", "The remaining notes are on the crystal's structure and ground state.", "Its Eu has a moment of about 6 μB, which marks it as trivalent, or nearly so. The real trivalent ion has no moment in its ground state, since its orbital moment, which is left out here, cancels its spin. r²SCAN also puts its one empty majority-spin 4f level at or just above the Fermi level, which closes any real gap or makes it far too narrow.", "The magnetic order is undecided, since the lowest states are too close to rank with confidence.", "r²SCAN puts europium's filled 4f states too high, which often closes a gap, and then makes its magnetic order unreliable. In that functional the crystal's electrons nearly fill whole bands, so the real one may well be a semiconductor."]}, "run_times": {"this_property": ["Our DFT code, r²SCAN single point with density of states (15 atoms, 294 k-points, 1,859-point k-mesh for the density of states, spin-polarised): 4.5 min on 16 vCPUs (Intel Xeon)."]}}